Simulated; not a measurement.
{"formula": "Au2GeTe", "space_group": "R-3m", "property": "Mössbauer parameters", "of": {"nucleus": "197Au"}, "method": {"name": "r²SCAN", "program": "dft", "known_error": "Those of linear gold(I) were 11 to 38% too small, and those of square-planar gold(III) up to 1.9 mm/s off, most of all where the measured one is near zero."}, "notes": ["Spin–orbit coupling is left out, which can move the gradients at and beside Au and Te. In our tests it moved some heavy elements' by next to nothing, and Bi's in Bi₂Se₃ by over half.", "The line was fitted to shifts from −1.47 to +2.45 mm/s, so one outside that range may be further off."], "structure": {"cell": {"a": 4.045, "c": 18.197}, "sites": [["Au", "6c", 0, 0, 0.2609], ["Ge", "3a", 0, 0, 0], ["Te", "3b", 0, 0, 0.5]], "relaxed_in": "r²SCAN", "starting_structure": "a calculated one from the Alexandria database"}, "values": {"sites": {"Au": {"isomer_shift_mm_per_s": null, "quadrupole_splitting_mm_per_s": 0.29, "Vzz_1e21_V_per_m2": 2.72, "asymmetry": 0, "Vzz_axis": "along c"}}}, "ground_state": {"method": "r²SCAN", "program": "dft", "energy_above_hull_meV_per_atom": 136, "magnetic_order": "none"}, "notes_on_the_results": {"notes": ["The parameters are for atoms at rest. Velocities are for the γ ray of 77.3 keV. The splitting has the sign of eQVzz, for the ground level's tabulated quadrupole moment Q of +547 mb (Stone, IAEA, INDC(NDS)-0833, 2021).", "At Au the isomer shift comes out as +2.88 mm/s.", "By Löwdin's projections in the DFT code, Au's d orbitals hold 9.60 electrons, and dxy + dx²−y² − (dxz + dyz)/2 − dz² is −0.03, with z along the axis of Vzz. These counts move charge from anions to cations, so they compare only between sites with like neighbours, and to about 0.03 electron. A positive imbalance makes Vzz more positive, but uneven p orbitals, which aren't counted, often outweigh it.", "The isomer shift is against a source in Pt, from the density at the nucleus by a straight line that is fitted to the measured shifts of 12 sites. It misses those by nearly a fifth of their range, so the shift isn't given as a value."]}, "run_times": {"this_property": ["r²SCAN single point with electric field gradients (4 atoms, 12,544 k-points): 3.4 min on 4 vCPUs (Intel Xeon).", "r²SCAN single point with electric field gradients on a coarser k-mesh as a check (4 atoms, 5,324 k-points): 34 s on 4 vCPUs (Intel Xeon).", "r²SCAN single point (4 atoms, 2,704 k-points): 42 s on 4 vCPUs (Intel Xeon).", "Together these used 19 vCPU-minutes."]}}